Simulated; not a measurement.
{"formula": "LuMnO3", "space_group": "P6_3cm", "property": "the elastic constants, and the bulk, shear and Young's moduli", "method": {"name": "small strains, starting from the crystal as relaxed in vdW-DF3-opt2", "program": "VASP 6.6.1", "run_in": "vdW-DF3-opt2", "as_run": ["VASP strained the relaxed crystal, in vdW-DF3-opt2."], "in_general": "The cell is strained slightly along each independent direction, its atoms are relaxed, and the elastic constants are read from the stresses, in the ground state's own method and magnetic order. The moduli are Hill's means for a dense polycrystal at 0 K. They say how a perfect crystal gives at first, and nothing of when it yields or breaks. Our DFT code, VASP or ABINIT gives the forces and stresses, and our own scripts fit the constants to them. Outside our DFT code they also relax the atoms, and they correct VASP's stress for its cutoff."}, "notes": ["VASP strained the relaxed crystal, in vdW-DF3-opt2."], "structure": {"cell": {"a": 5.988, "c": 11.441}, "sites": [["Lu", "2a", 0, 0, 0], ["Lu", "4b", "1/3", "2/3", 0.0491], ["Mn", "6c", 0.3338, 0, 0.2782], ["O", "2a", 0, 0, 0.3026], ["O", "4b", "1/3", "2/3", 0.2573], ["O", "6c", 0.3023, 0, 0.1145], ["O", "6c", 0.3636, 0, 0.4414]], "relaxed_in": "vdW-DF3-opt2", "starting_structure": "a measured one from the Crystallography Open Database"}, "values": {"bulk_modulus_in_GPa": 169, "shear_modulus_in_GPa": 75, "Young's_modulus_in_GPa": 196}, "notes_on_the_results": {"notes": ["Elastic constants in GPa (atoms relaxed under strains of about 1%, x along a and y in the plane of a and b, averaged over magnetic domains): C₁₁ = 228, C₁₂ = 118, C₁₃ = 128, C₃₃ = 349, C₄₄ = 95.4.", "A polycrystal, by Hill's mean: bulk modulus 169 GPa, shear modulus 75.2 GPa, Young's modulus 196 GPa, Poisson's ratio 0.31."], "on_the_method": {"caveats": ["Its ground state is ferrimagnetic by opposed spins, unequal in size or number, on sites that are all alike in the starting structure."]}}, "run_times": {"this_calculation": ["The learned potential PET-OMat, finite-difference Hessian to precondition DFT's relaxation, 7 runs (30 atoms): 16 to 24 s each on 4 vCPUs (AMD EPYC), summing to 2.4 min.", "VASP, vdW-DF3-opt2 relaxation in a fixed cell for the elastic constants, 7 runs (30 atoms, 144 k-points, spin-polarised): from 26 min (2 steps) to 3.8 h (7 steps) on 32 vCPUs (AMD EPYC), summing to 11 h.", "Together these used 360 vCPU-hours."]}}